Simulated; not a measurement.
{"formula": "NaZnUN3", "space_group": "P2_1/m", "property": "effective masses", "method": {"name": "r²SCAN without spin–orbit coupling or phonons, as the bare bands' conductivity masses, averaged over each edge's carriers at 300 K", "program": "The DFT code and BoltzTraP2 26.3.1"}, "notes": ["A carrier's mass is the harmonic mean over directions.", "The distance to the next band is the least at one k-point, among the states within 0.1 eV of the edge.", "In reality an actinide's 5f bands are much changed by spin–orbit coupling and by correlation, which are left out, so the figures for any edge that is made of them are only a rough guide.", "Coordinates of k are in the reciprocal axes of the conventional cell.", "The remaining notes are on the crystal's structure and ground state.", "One of its competing phases is an azide, and r²SCAN makes azides too stable beside N₂. So an azide can seem stable though the real one would release energy by giving off N₂.", "In our tests against measurement, r²SCAN bound U₂N₃ too strongly, by 0.12 to 0.15 eV per atom, though it had UN's formation energy right.", "The gap in r²SCAN is typically 20 to 30% too narrow, by our tests.", "With spin–orbit coupling a gap in r²SCAN is usually too narrow, so it needn't be nearer the real one than the gap without."], "caution": "Some of these results are doubtful; see the notes after them.", "structure": {"cell": {"a": 5.914, "b": 3.532, "c": 8.237, "beta": 100.84}, "sites": [["Na", "2e", 0.1178, 0.25, 0.1816], ["Zn", "2e", 0.8199, 0.25, 0.4635], ["U", "2e", 0.3814, 0.25, 0.8198], ["N", "2e", 0.0567, 0.25, 0.6633], ["N", "2e", 0.5256, 0.25, 0.3057], ["N", "2e", 0.6881, 0.25, 0.0203]], "relaxed_in": "r²SCAN", "starting_structure": "a calculated one from the Alexandria database"}, "values": {"electron_mass_mₑ": 7.5, "electron_masses_by_direction_mₑ": {"along b": 4.8, "at 8° from a": 7.5, "at 8° from the normal to the ab plane": 18}, "electron_density_of_states_mass_mₑ": 8.1, "effective_density_of_conduction_states_at_300_K_per_cm3": 5.8e+20, "conduction_bottom_at": "near k = (0.42, 0, −0.14)", "distance_to_the_next_conduction_band_eV": 0.18, "hole_mass_mₑ": 1.4, "hole_masses_by_direction_mₑ": {"at 5° from [101]": 0.59, "along b": 2.3, "at 14° from [10−1]": 16}, "hole_density_of_states_mass_mₑ": 2.6, "effective_density_of_valence_states_at_300_K_per_cm3": 1.1e+20, "valence_top_at": "Γ", "distance_to_the_next_valence_band_eV": 0.49}, "ground_state": {"method": "r²SCAN", "program": "dft", "energy_above_hull_meV_per_atom": 40, "magnetic_order": "none"}, "notes_on_the_results": {"notes": ["The gap of these bands, 1.11 eV, is well under HSE06's with spin–orbit coupling, 2.16, so their edges may be other states than the real ones, or have other shapes."], "on_the_method": {"known_error": "We have no test on bands as narrow as its electrons', whose masses depend strongly on the functional, and whose real carriers often hop as small polarons."}}, "run_times": {"this_property": ["r²SCAN single point with band energies, 2 runs (12 atoms, 60 k-points): 10 s (bands at 1 k-point) and 23 s (bands at 95 k-points) on 4 vCPUs (Intel Xeon).", "r²SCAN single point with band energies, 4 runs (12 atoms, 60 k-points): from 6 s (bands at 294 k-points) to 12 s (bands at 320 k-points) on 16 vCPUs, summing to 35 s.", "BoltzTraP2, band interpolation and Boltzmann transport (12 atoms, 5 bands, 612 irreducible k-points): 7 s on 4 vCPUs (Intel Xeon).", "Together these used 12 vCPU-minutes."]}}